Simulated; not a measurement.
{"title": "InF₃ leaving (*AsF)(*F)₂InF, on bare InAs(110) (after 3 F₂)", "sort": "desorption of a product", "process": "chemical etching, by neutral molecules or atoms in a vacuum, with no ions, light or solvent", "equation": "(*AsF)(*F)₂InF → the surface without it + InF₃(g)", "notation": "A star marks an atom that is bound to the rest of the solid, a dot a dangling bond, and (g) one molecule or atom in the gas.", "surface": "bare InAs(110). The surface had already been through *In + *As + F₂(g) → *In–F + *As–F. Then came *InF + *As + F₂(g) → *InF–F + *As–F. Then came *InF₂ + *As + F₂(g) → *InF₂–F + *As–F. Each earlier step gave the lowest such product that a search found, whatever its barrier.", "series": [{"series": "A surface atom desorbs with its end groups (the earlier steps: 3 × F₂ on one cation; what leaves with it: F₃)", "what_changes": "the surface and its site", "here": "bare InAs(110); In"}, {"series": "A surface atom desorbs with its end groups (the surface: bare InAs(110); the earlier steps: 3 × X₂ on one In; what leaves with it: X₃; the atom: In)", "what_changes": "the halogen X", "here": "F"}], "method": {"slab": "The slab was cut from the bulk crystal, with 5 atomic layers and a bare, relaxed back. The lowest 2 are held. For this record DFT relaxed all but the 24 held atoms of the slab's 66 (In₃₀As₃₀F₆), in a periodic cell of 12.90 by 12.16 Å at 90° (1.57 nm²) that is 25 Å high.", "dft": "Plane-wave PAW DFT, with a cutoff of 570 eV (around which the plane waves fade out), a 2×2 mesh of k-points shifted from Γ by 0.5 and 0.5 of a step, Gaussian smearing of 0.01 eV and a dipole correction. Each gas is one molecule in a box, at the same cutoff. Structures were converged on r²SCAN+rVV10's own forces, to 0.03 eV/Å unless a doubt says otherwise, by our optimiser, in which a learned potential only chooses the next point. Each energy is then a single point with a search for lower electronic states, magnetic ones included. The values in HSE06-D3(BJ), rev-vdW-DF2, RPBE and ωB97M-V are such single points on r²SCAN+rVV10's structures, and not those methods' own minima or saddles. RPBE has no dispersion term, so can put a state that dispersion binds, as it does a large adsorbed molecule, far too high.", "search": "Paths were searched with the potential PET-MAD (PET-MAD-S 1.6, learned from r²SCAN without spin), with D3(BJ) added. From 1 choice of reacting atoms it relaxed 101 poses with the bonds half made, tried to climb from 8 of them to saddles, and drove the bonds from 10 other starts, and found 11 paths, repeats included. 6 of the lowest paths were then tried in DFT. The record gives the lowest, preferring those without side reactions. Each saddle has a negative curvature in DFT, and was followed down on both sides. A lower path, or another reaction altogether, may exist. Beside those counts, a second search from 26 new starts, with another learned potential, offered DFT two further paths. The path that is given came from it. The lowest product was also sought by a second search, from new starts.", "zero_point_terms": "They are harmonic, from the vibrations of 15 atoms at and around the reacting bonds, with all the others held.", "warnings": "The optimiser's points go through the program's interface for dynamics, which can warn of a trajectory's energy whenever the search jumps to an unrelated structure. A real change of electronic state at a given structure shows against its single point, and is then listed as a doubt."}, "known_errors": ["This sort of step hasn't been checked against measurements. Where 17 saddles from the same search were set against experiments, mostly for small molecules on silicon and metals, r²SCAN+rVV10's energy from the gas was off by 0.38 eV on average (70% of their mean size), and too low in 16.", "In a random 44 steps with a whole barrier, a harder search from another seed moved that by a mean 0.04 eV (3%), and lowered no highest saddle by over 0.05 eV, but in two it found only a barrier 0.3 or 0.5 eV (5 or 48%) higher. Of eight with a partial or stray path, it lowered one by 1.05 eV (75% of those barriers' mean). Of 11 with no barrier, it gave a saddle in one. ", "Energies are electronic ones, extrapolated to no smearing, with no zero-point, thermal or entropy terms and no spin–orbit coupling. They hold for this slab and coverage, and the slab's size wasn't varied for this case.", "A surface that earlier steps prepared may not be in its lowest form. "], "doubts": ["Some of these results are doubtful; see the notes after them."], "reacting_bonds": {"mechanism_searched": "The reacting In atom and its F₃ are drawn away from every atom that holds them. They may rest on others before they desorb.", "site_and_mechanism": "directly", "bonds_to_break": ["In49–As55", "F61–In51", "F65–In39"]}, "outcome": "Three saddles were found on the path. The step's largest rise is from the path's end to the products apart. The group first moves to another site (In37–F61, In49–As59 and In53–F65 formed), so the saddles are those of that move, and not of its leaving.", "values": [{"quantity": "barrier, for a move to another site", "definition": "The energy of saddle 2 less that of the surface before the step. It's the path's largest rise from a minimum to a later saddle.", "eV": {"r²SCAN+rVV10": 0.29, "HSE06-D3(BJ)": 0.39, "rev-vdW-DF2": 0.26, "RPBE": 0.39, "ωB97M-V": 0.44}, "agreement": "The slab's 4 methods with dispersion span 0.18 eV, or 62% of r²SCAN+rVV10's value.", "zero_point_term_to_add_eV": {"r²SCAN+rVV10": -0.03}}, {"quantity": "reverse barrier, for a move to another site", "definition": "The energy of saddle 2 less that of the path's end. It's the largest such rise on the way back from the path's end.", "eV": {"r²SCAN+rVV10": 0.29, "HSE06-D3(BJ)": 0.39, "rev-vdW-DF2": 0.26, "RPBE": 0.4, "ωB97M-V": 0.44}, "agreement": "The slab's 4 methods with dispersion span 0.18 eV, or 62% of r²SCAN+rVV10's value.", "zero_point_term_to_add_eV": {"r²SCAN+rVV10": -0.03}}, {"quantity": "largest rise", "definition": "Each method's own largest rise from one state to a later one, between the reactants and the products, among the states that it calculated. In r²SCAN+rVV10 it's from the path's end to the products apart.", "eV": {"r²SCAN+rVV10": 2.23, "HSE06-D3(BJ)": 2.09, "rev-vdW-DF2": 1.78, "RPBE": 0.89, "ωB97M-V": 2.12}, "agreement": "The slab's 4 methods with dispersion span 0.45 eV, or 20% of r²SCAN+rVV10's value.", "zero_point_term_to_add_eV": {"r²SCAN+rVV10": -0.03}}, {"quantity": "reaction energy", "definition": "The energy of the products apart less that of the surface before the step. It's negative where the step releases energy. The surface after is the lowest of 2 relaxed forms.", "eV": {"r²SCAN+rVV10": 2.22, "HSE06-D3(BJ)": 2.09, "rev-vdW-DF2": 1.77, "RPBE": 0.88, "ωB97M-V": 2.12}, "agreement": "The slab's 4 methods with dispersion agree on the sign, and span 0.45 eV, or 20% of r²SCAN+rVV10's value. RPBE, without dispersion, has the same sign as r²SCAN+rVV10.", "zero_point_term_to_add_eV": {"r²SCAN+rVV10": -0.03}}, {"quantity": "reaction energy before anything leaves, for a move to another site", "definition": "The energy of the path's end less that of the surface before the step.", "eV": {"r²SCAN+rVV10": 0.0, "HSE06-D3(BJ)": 0.0, "rev-vdW-DF2": -0.01, "RPBE": -0.01, "ωB97M-V": 0.0}, "agreement": "The slab's 4 methods with dispersion span 0.01 eV.", "zero_point_term_to_add_eV": {"r²SCAN+rVV10": 0.0}}, {"quantity": "desorption energy of what leaves", "definition": "The energy of the products apart less that of the path's end. It includes the surface's relaxation afterwards, and no barrier to it was searched for.", "eV": {"r²SCAN+rVV10": 2.23, "HSE06-D3(BJ)": 2.09, "rev-vdW-DF2": 1.78, "RPBE": 0.89, "ωB97M-V": 2.12}, "agreement": "The slab's 4 methods with dispersion agree on the sign, and span 0.45 eV, or 20% of r²SCAN+rVV10's value. RPBE, without dispersion, has the same sign as r²SCAN+rVV10.", "zero_point_term_to_add_eV": {"r²SCAN+rVV10": -0.03}}], "notes": ["Where two minima follow each other on the path, the saddle between them wasn't located. They can differ in conformation or in bonding.", "A separate search over sites and conformers found no product of this equation alone that lies more than 0.05 eV below this path's.", "The first search's path had its top at +0.29 eV from the surface before the step in r²SCAN+rVV10, and a saddle at which none of the step's bonds was clearly changing. So the search was repeated from another seed. That gave a path whose saddles and end reach +0.29 eV, and whose reaction energy, with any further reactions, is +2.23 eV. It was less sound or not clearly better, so this record gives the first. The first's reaction energy is +2.23 eV.", "No rate is given, since the barrier or the vibrations that were calculated don't support one."], "states": {"about": "All of these are r²SCAN+rVV10's, unless a key names another method. An atom's number is its place in the cell, and a bonded neighbour is any atom within about 1.3 times the sum of the covalent radii, which at a saddle can be a mere contact. Energies count from the surface before the step, with any arriving gas far away. An imaginary wavenumber is from DFT's curvature along a direction that the optimiser's model gave, so its size is a lower limit. A slab's gap and edges are those of the whole thin slab at its k-points, surface states and underside included, so they aren't the material's own. Those points omit Γ, so they can overstate even the slab's gap, and serve only to compare states. Where a molecule has no bound empty level, its LUMO is a state of its box. The dipole is the whole cell's, and is positive where its positive end is on top.", "in_order": [{"state": "the surface before the step", "is": "a minimum", "energy_eV": 0.0, "lengths_Å": {"In49–As55": 2.59, "F61–In51": 2.17, "F65–In39": 2.32}, "bonded_neighbours_Å": {"In39": "F65 2.32, As56 2.64, As45 2.65, As43 2.70, As33 2.94", "In49": "F63 1.93, F65 2.03, F61 2.13, As55 2.59", "In51": "F61 2.17, As57 2.56, As45 2.62, As55 2.69", "As55": "F62 1.78, In49 2.59, In40 2.67, In51 2.69", "F61": "In49 2.13, In51 2.17", "F65": "In49 2.03, In39 2.32"}, "bader_charges_e": {"In39": 0.96, "In49": 1.7, "In51": 0.98, "As55": 0.11, "F61": -0.76, "F65": -0.79}, "gap_eV": {"r²SCAN+rVV10": 1.69, "HSE06-D3(BJ)": 2.03}, "band_edges_from_the_vacuum_eV": {"r²SCAN+rVV10": {"highest_filled": -6.13, "lowest_empty": -4.44}, "HSE06-D3(BJ)": {"highest_filled": -6.32, "lowest_empty": -4.28}}, "dipole_e_Å": -0.65}, {"state": "the path's start", "is": "a minimum", "energy_eV": 0.0, "lengths_Å": {"In49–As55": 2.59, "F61–In51": 2.17, "F65–In39": 2.32}}, {"state": "intermediate 1", "is": "a minimum", "energy_eV": 0.25, "lengths_Å": {"In49–As55": 2.7, "F61–In51": 2.26, "F65–In39": 4.33}, "other_bonds_since_the_reactants": "In37–F65, In49–As59 and In49–F66 formed"}, {"state": "saddle 1", "is": "a saddle", "energy_eV": 0.29, "lengths_Å": {"In49–As55": 2.76, "F61–In51": 2.62, "F65–In39": 4.34}, "imaginary_wavenumber_per_cm": 42, "bonded_neighbours_Å": {"In39": "As45 2.63, As56 2.64, As43 2.67, As33 2.71", "In49": "F63 1.95, F65 2.09, F61 2.10, F66 2.32, As55 2.76, As59 2.95", "In51": "As45 2.60, As55 2.63, As57 2.66", "As55": "F62 1.78, In51 2.63, In40 2.64, In49 2.76", "F61": "In49 2.10", "F65": "In49 2.09, In37 2.35"}, "bader_charges_e": {"In39": 0.82, "In49": 1.84, "In51": 0.89, "As55": 0.17, "F61": -0.8, "F65": -0.79}, "gap_eV": {"r²SCAN+rVV10": 1.59, "HSE06-D3(BJ)": 1.97}, "dipole_e_Å": -0.72, "other_bonds_since_the_reactants": "In37–F65, In49–As59 and In49–F66 formed"}, {"state": "intermediate 2", "is": "a minimum", "energy_eV": 0.15, "lengths_Å": {"In49–As55": 2.81, "F61–In51": 3.53, "F65–In39": 4.3}, "other_bonds_since_the_reactants": "In37–F65, In39–F61, In49–As59 and In49–F66 formed"}, {"state": "saddle 2", "is": "a saddle", "energy_eV": 0.29, "lengths_Å": {"In49–As55": 2.95, "F61–In51": 3.97, "F65–In39": 4.83}, "imaginary_wavenumber_per_cm": 42, "bonded_neighbours_Å": {"In39": "F61 2.35, As56 2.62, As45 2.65, As43 2.67, As33 3.06", "In49": "F63 1.95, F61 2.09, F65 2.10, F66 2.32, As59 2.77, As55 2.95", "In51": "As57 2.57, As45 2.62, As55 2.66", "As55": "F62 1.78, In51 2.66, In40 2.68, In49 2.95", "F61": "In49 2.09, In39 2.35", "F65": "In49 2.10"}, "bader_charges_e": {"In39": 0.96, "In49": 1.84, "In51": 0.73, "As55": 0.19, "F61": -0.79, "F65": -0.8}, "gap_eV": {"r²SCAN+rVV10": 1.59, "HSE06-D3(BJ)": 1.97}, "dipole_e_Å": -0.72, "other_bonds_since_the_reactants": "In49–As59 and In49–F66 formed"}, {"state": "intermediate 3", "is": "a minimum", "energy_eV": 0.25, "lengths_Å": {"In49–As55": 3.08, "F61–In51": 4.24, "F65–In39": 5.27}, "other_bonds_since_the_reactants": "In39–F61, In49–As59, In49–F66 and In53–F65 formed"}, {"state": "saddle 3", "is": "a saddle", "energy_eV": 0.25, "lengths_Å": {"In49–As55": 3.12, "F61–In51": 4.29, "F65–In39": 5.36}, "imaginary_wavenumber_per_cm": 19, "bonded_neighbours_Å": {"In39": "F61 2.50, As56 2.62, As45 2.66, As43 2.66, As33 3.06", "In49": "F63 1.95, F61 2.06, F65 2.17, F66 2.35, As59 2.70, As55 3.12", "In51": "As57 2.58, As45 2.63, As55 2.66", "As55": "F62 1.78, In51 2.66, In40 2.68, In49 3.12", "F61": "In49 2.06, In39 2.50", "F65": "In49 2.17, In53 2.25"}, "bader_charges_e": {"In39": 0.92, "In49": 1.82, "In51": 0.72, "As55": 0.2, "F61": -0.79, "F65": -0.78}, "gap_eV": {"r²SCAN+rVV10": 1.57, "HSE06-D3(BJ)": 1.96}, "dipole_e_Å": -0.76, "other_bonds_since_the_reactants": "In49–As59, In49–F66 and In53–F65 formed"}, {"state": "the path's end", "is": "a minimum", "energy_eV": 0.0, "lengths_Å": {"In49–As55": 4.22, "F61–In51": 6.12, "F65–In39": 7.58}, "bonded_neighbours_Å": {"In39": "As45 2.64, As56 2.65, As33 2.65, As43 2.66", "In49": "F63 1.93, F61 2.03, F65 2.14, As59 2.59", "In51": "As57 2.59, As45 2.62, As55 2.62", "As55": "F62 1.81, In51 2.62, In40 2.67", "F61": "In49 2.03, In37 2.32", "F65": "In49 2.14, In53 2.17"}, "bader_charges_e": {"In39": 0.77, "In49": 1.7, "In51": 0.72, "As55": 0.29, "F61": -0.79, "F65": -0.76}, "gap_eV": {"r²SCAN+rVV10": 1.69, "HSE06-D3(BJ)": 2.03}, "dipole_e_Å": -0.65, "other_bonds_since_the_reactants": "In37–F61, In49–As59 and In53–F65 formed"}, {"state": "the surface after the step", "is": "a minimum", "bonded_neighbours_Å": {"In39": "As56 2.64, As45 2.64, As33 2.68, As43 2.68", "In51": "As57 2.59, As45 2.62, As55 2.63", "As55": "F62 1.81, In51 2.63, In40 2.67"}, "bader_charges_e": {"In39": 0.77, "In51": 0.7, "As55": 0.28}, "gap_eV": {"r²SCAN+rVV10": 1.69, "HSE06-D3(BJ)": 2.02}, "band_edges_from_the_vacuum_eV": {"r²SCAN+rVV10": {"highest_filled": -5.66, "lowest_empty": -3.97}, "HSE06-D3(BJ)": {"highest_filled": -5.84, "lowest_empty": -3.82}}, "dipole_e_Å": -0.26}, {"state": "the leaving gas", "is": "a molecule of InF₃", "bonded_neighbours_Å": {"In49": "F65 1.92, F63 1.92, F61 1.92", "F61": "In49 1.92", "F65": "In49 1.92"}, "bader_charges_e": {"In49": 2.05, "F61": -0.68, "F65": -0.68}, "homo_lumo_gap_eV": {"r²SCAN+rVV10": 5.51, "HSE06-D3(BJ)": 6.92}}]}, "structures": {"about": "Positions in Å of the reacting groups and the atoms that hold them, with the vacuum along +z. The minima and saddles are r²SCAN+rVV10's. The slab is periodic in its plane, so two bonded atoms may be printed a cell apart.", "the path's start": "As33 6.45 7.80 10.70; In37 2.08 9.00 12.80; In39 6.48 9.20 13.28; In40 6.39 15.41 12.44; As43 4.25 10.54 12.54; As45 8.66 10.63 12.82; In49 6.04 12.15 16.29; In51 9.07 12.43 14.67; In53 0.15 12.62 14.46; As55 6.87 13.98 14.65; As56 6.51 7.53 15.33; As57 11.01 14.02 15.23; As59 2.39 13.83 15.08; F61 8.12 11.66 16.45; F62 7.37 15.28 15.75; F63 5.11 11.81 17.94; F65 5.86 10.54 15.07; F66 3.91 11.82 13.78", "saddle 1": "As33 6.44 7.64 10.58; In37 2.21 9.32 13.41; In39 6.52 9.04 12.90; In40 6.36 15.34 12.56; As43 4.36 10.51 12.37; As45 8.63 10.61 12.74; In49 4.55 12.08 15.72; In51 8.42 12.45 14.56; In53 -0.26 12.62 14.57; As55 6.32 14.01 14.84; As56 6.42 7.74 15.19; As57 10.53 13.92 15.25; As59 2.17 13.65 14.96; F61 6.32 11.06 15.26; F62 6.89 15.33 15.88; F63 4.36 12.06 17.66; F65 3.14 10.66 15.10; F66 4.59 12.07 13.40", "saddle 2": "As33 6.47 7.84 10.73; In37 2.08 9.04 12.90; In39 6.39 9.32 13.40; In40 6.47 15.15 12.73; As43 4.24 10.51 12.37; As45 8.61 10.67 12.85; In49 4.06 12.08 15.72; In51 8.86 12.62 14.57; In53 0.18 12.45 14.56; As55 6.43 13.64 14.95; As56 6.49 7.57 15.36; As57 10.98 13.92 15.25; As59 2.29 14.01 14.84; F61 5.46 10.66 15.10; F62 6.77 15.04 16.00; F63 4.25 12.07 17.66; F65 2.29 11.06 15.26; F66 4.01 12.07 13.40", "saddle 3": "As33 6.47 7.85 10.73; In37 2.05 8.94 12.75; In39 6.37 9.34 13.40; In40 6.51 15.12 12.77; As43 4.20 10.48 12.37; As45 8.60 10.68 12.87; In49 3.84 12.07 15.80; In51 8.88 12.64 14.60; In53 0.26 12.36 14.64; As55 6.43 13.60 14.97; As56 6.51 7.61 15.36; As57 11.04 13.87 15.28; As59 2.32 14.04 14.74; F61 5.15 10.61 15.18; F62 6.76 15.00 16.02; F63 4.16 12.12 17.73; F65 1.87 11.17 15.66; F66 3.67 11.91 13.47", "the path's end": "As33 6.47 7.62 10.53; In37 2.12 9.22 13.29; In39 6.52 9.00 12.79; In40 6.42 15.09 12.74; As43 4.35 10.53 12.55; As45 8.61 10.62 12.77; In49 2.53 12.16 16.32; In51 8.45 12.62 14.46; In53 -0.48 12.44 14.67; As55 6.20 13.83 15.08; As56 6.43 7.78 15.14; As57 10.48 14.02 15.23; As59 1.72 13.98 14.66; F61 2.72 10.57 15.08; F62 7.07 15.20 15.88; F63 3.44 11.81 17.98; F65 0.45 11.67 16.46; F66 4.70 11.80 13.79"}, "notes_on_the_results": {"doubts": ["F65–In39 parted between the path's start and intermediate 1, where no saddle was located, so the saddles given are those of other parts of the step.", "At saddle 2 none of the step's own bonds is clearly forming or breaking: each is either well beyond a bond's length or little changed by the unstable mode, in which F65 moves most. So it's either a very loose saddle or that of another motion on the way, such as a group's turning. Values that rest on it are this path's, and a better path may lie lower."]}, "run_times": ["search for the lowest product with the learned potential PET-MAD and D3(BJ), 4 runs (62 to 66 atoms): 83 to 160 s each on 16 vCPUs (AMD EPYC, Intel Xeon).", "r²SCAN+rVV10 relaxation, with the learned potential PET-MAD choosing the steps, 16 runs (60 to 66 atoms): 51 to 175 s each on 16 vCPUs (AMD EPYC, Intel Xeon).", "r²SCAN+rVV10 single point, with a search for lower electronic states, 33 runs (60 to 66 atoms): 106 to 649 s each on 16 vCPUs (AMD EPYC, Intel Xeon).", "r²SCAN+rVV10 relaxation of a molecule in the DFT code, with the learned potential PET-MAD choosing the steps, 4 runs (2 to 4 atoms): 16 to 62 s each on 8 vCPUs (AMD EPYC, Intel Xeon).", "r²SCAN+rVV10 single point of a molecule in the DFT code, with a search for lower electronic states, 4 runs (2 to 4 atoms): 18 to 65 s each on 8 vCPUs (AMD EPYC, Intel Xeon).", "relaxations with the learned potential PET-MAD and D3(BJ) (66 atoms): 85 s on 8 vCPUs (AMD EPYC).", "search for the step's paths with the learned potential PET-MAD and D3(BJ), 2 runs (66 atoms): 463 to 1,188 s each on 16 vCPUs (Intel Xeon).", "starts for a second search with the learned potential PET-MAD and D3(BJ), 2 runs (66 atoms): 93 to 103 s each on 8 vCPUs (AMD EPYC).", "searches for saddles and their ends with a learned potential, and not DFT, 2 runs (66 atoms): 23 to 25 s each on one shared H100.", "single points on a second search's paths with the learned potential PET-MAD and D3(BJ), 2 runs (66 atoms): 42 to 50 s each on 4 vCPUs (AMD EPYC, Intel Xeon).", "r²SCAN+rVV10 search for saddles and their ends in the DFT code, with the learned potential PET-MAD choosing the steps, 2 runs (66 atoms): 4,450 to 7,686 s each on 16 vCPUs (AMD EPYC, Intel Xeon).", "first guesses at the step's saddles with the learned potential PET-MAD and D3(BJ) (66 atoms): 137 s on 16 vCPUs (AMD EPYC).", "relaxations with a learned potential, and not DFT (62 atoms): 7 s on one shared H100.", "checks of the proposed structures with the learned potential PET-MAD and D3(BJ) (66 atoms): 52 s on 8 vCPUs (AMD EPYC).", "rev-vdW-DF2 single point of a molecule in the DFT code, with a search for lower electronic states (4 atoms): 31 s on 8 vCPUs (Intel Xeon).", "RPBE single point of a molecule in the DFT code, with a search for lower electronic states (4 atoms): 15 s on 8 vCPUs (Intel Xeon).", "HSE06-D3(BJ) single point of a molecule in the DFT code, with a search for lower electronic states (4 atoms): 55 s on 8 vCPUs (Intel Xeon).", "ωB97M-V single point of a molecule in the DFT code, with a search for lower electronic states (4 atoms): 82 s on 8 vCPUs (Intel Xeon).", "rev-vdW-DF2 single point, with a search for lower electronic states (66 atoms): 109 s on 16 vCPUs (AMD EPYC).", "RPBE single point, with a search for lower electronic states (66 atoms): 94 s on 16 vCPUs (AMD EPYC).", "HSE06-D3(BJ) single point, with a search for lower electronic states (66 atoms): 32 s on one H100.", "ωB97M-V single point, with a search for lower electronic states (66 atoms): 89 s on one H100.", "rev-vdW-DF2 single points on 5 structures in the DFT code, with a search for lower electronic states, 2 runs (66 atoms): 516 to 532 s each on 16 vCPUs (AMD EPYC).", "RPBE single points on 5 structures in the DFT code, with a search for lower electronic states, 2 runs (66 atoms): 622 to 943 s each on 16 vCPUs (Intel Xeon).", "HSE06-D3(BJ) single points on 5 structures in the DFT code, with a search for lower electronic states, 2 runs (66 atoms): 134 s each on one H100.", "ωB97M-V single points on 5 structures in the DFT code, with a search for lower electronic states, 2 runs (66 atoms): 413 to 416 s each on one H100.", "r²SCAN+rVV10 force constants by finite differences in the DFT code, 11 runs (62 to 66 atoms): 2,120 to 4,224 s each on 16 vCPUs (AMD EPYC 9755, Intel Xeon 6975P-C).", "r²SCAN+rVV10 force constants by finite differences in the DFT code (4 atoms): 197 s on 8 vCPUs (Intel Xeon)."]}